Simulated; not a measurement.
{"formula": "MgZnO2", "space_group": "I-42d", "property": "electric field gradients and quadrupole couplings", "method": {"name": "r²SCAN", "program": "dft", "known_error": "In our tests on 74 crystals, 83 quadrupole couplings of various elements lay typically 10% from the measured ones, and within 25% four times in five, though small ones can be far off."}, "notes": ["The gradients are for atoms at rest. Vzz is the tensor's principal value of largest size. A coupling is the size of eQVzz/h, for the isotope's tabulated quadrupole moment Q (Stone, IAEA, INDC(NDS)-0833, 2021).", "The remaining notes are on the crystal's structure and ground state.", "The gap in r²SCAN is typically 20 to 30% too narrow, by our tests."], "caution": "Some of these results are doubtful; see the notes after them.", "values": {"sites": {"Mg": {"Vzz_1e21_V_per_m2": -0.087, "asymmetry": 0.0, "isotope": "25Mg", "quadrupole_coupling_size_MHz": 0.42, "highest_NQR_line_MHz": 0.126}, "Zn": {"Vzz_1e21_V_per_m2": -0.09, "asymmetry": 0.0, "Vzz_axis": "along c", "isotope": "67Zn", "quadrupole_coupling_size_MHz": 0.266, "highest_NQR_line_MHz": 0.08}, "O": {"Vzz_1e21_V_per_m2": -3.58, "asymmetry": 0.93, "isotope": "17O", "quadrupole_coupling_size_MHz": 2.22, "highest_NQR_line_MHz": 0.593}}}, "structure": {"cell": {"a": 4.541, "c": 9.161}, "sites": [["Mg", "4a", 0, 0, 0], ["Zn", "4b", 0, 0, 0.5], ["O", "8d", 0.2472, 0.25, 0.125]], "relaxed_in": "r²SCAN", "starting_structure": "a calculated one from the Alexandria database"}, "ground_state": {"method": "r²SCAN", "program": "dft", "energy_above_hull_meV_per_atom": 69, "magnetic_order": "none"}, "notes_on_the_results": {"notes": ["Where the asymmetry is near 1, Vzz's sign and axis say little.", "The remaining notes are on the crystal's structure and ground state.", "Another structure of this formula, one from the Materials Project in space group R-3m, lies 19 meV per atom below the crystal."]}, "run_times": {"this_property": ["r²SCAN single point with electric field gradients (8 atoms, 400 k-points): 8 s on 4 vCPUs (AMD EPYC)."]}}